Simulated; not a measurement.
{"material": "amorphous Zr₀.₇Er₀.₃O₁.₈₅ on Si", "family": "amorphous insulators on silicon, germanium and other cubic channels", "design": {"channel": "Si", "host": "Zr", "guest": "Er", "share": 0.3, "nitrogen": 0}, "what": "one periodic stack of amorphous Zr₀.₇Er₀.₃O₁.₈₅ and Si(001), with two interfaces", "formula": "Er12Zr28O90Si88", "method": "A stack is periodic, with two abrupt interfaces on Si(001), and has no native oxide, interlayer, hydrogen or fixed charge. The insulator has just enough extra anions to take the electrons of the faces' cut bonds. The insulator was melted and quenched between the faces by the learned potential PET-MAD, with every mass set to 25 u, under restraints that keep the channel whole, its back bonds free of anions, the anions apart and the film unpolarised. Then r²SCAN relaxed it for up to about eight steps at one k-point, with the channel's inner planes held, and lined up the two sides by the potentials at their atoms. The insulator's edges are medians over 6 cells of the glass alone, which PET-MAD quenched and r²SCAN relaxed. They are from PBE0 with 1/ε∞ of exact exchange, in one snapshot of PET-MAD's zero-point and 300 K vibrations. The channel's edges are HSE06's at r²SCAN's lattice, with the valence edge raised as spin–orbit coupling raises r²SCAN's. The code is our DFT code, but for the channel's lattice and spin–orbit shift and the glass's ε∞, which are VASP's.", "check_against_measurements": {"summary": "This method failed its check, against internal photoemission from one group on 12 channels and photoemission from seven groups on silicon. Between channels, a change in the insulator's conduction edge over the channel's valence edge was 0.68 eV off (root mean square), where 0.5 was allowed and predicting no change gives 0.70. A change of insulator was 0.69 eV off for electrons, against 0.64, and 0.87 for holes, against 0.92. Without silica, both were about twice as far off as predicting no change. Against internal photoemission, the conduction edges of insulators other than silica lay 0.5 eV too low on silicon, on average, and 0.5 eV too high on germanium. Barriers for holes were 0.7 eV too high on average, and Al₂O₃'s and HfO₂'s on silicon 0.9 to 2.3 eV too high. Nine of the alloy channels weren't compared, SiGe among them. The channel's gap, which the barrier for electrons subtracts, is unchecked, as are the density, the permittivity and the bonds.", "properties": {}}, "known_limit": "Where our DFT code holds a lanthanide's 4f shell in the core, it uses pslibrary's PAW files with an added f projector. That projector was set by agreement with VASP, so a repeat in VASP isn't wholly independent.", "caveats": ["The potential feels no long-range field, and it sets where the ions near the interface end up, and so the interface's dipole. Melting eight pairs again in r²SCAN moved their mean barriers by up to 0.7 eV, and the standard errors leave that out.", "A stack has a gap if r²SCAN gives it over 0.3 eV at its one k-point. The others are averaged in, and the mean is unsound if they are the majority.", "The learned potential treated Er as Y. DFT has Er with its 4f shell in the core, so the edges leave out any 4f levels.", "By our own rule, a cell is partly crystallised if its cations' strongest Bragg peak is over half a perfect crystal's. Glassy ones have 0.15 to 0.4 of it, and some lie between.", "The hybrid's gaps of these glasses can miss those of real films by about 2 eV either way. Silica's is 9.9 eV against a measured 8.9 (Afanas'ev and Stesmans, 2000)."], "why_null": "On silicon, melts by this potential put the conduction edges of Al₂O₃, AlN and ZrO₂ 0.9 to 1.7 eV below those from internal photoemission, so such melts' barriers are left null where the cations are mostly Al or mostly Zr.", "against_photoemission": "This very pair wasn't compared. In the check's ZrO₂ on Si, the insulator's conduction edge over the channel's valence edge is 0.57 eV below the median of 3 series of measurements (whose values span 1.0 eV), and the barrier for holes is 0.30 eV above the median of 3 series of measurements (whose values span 0.6 eV). This design may miss by another amount.", "this_stack": {"electron_barrier_ev": null, "hole_barrier_ev": null, "r2scan_gap_at_one_k_point_ev": 1.09}, "mean_of_all_stacks": {"electron_barrier_ev": null, "hole_barrier_ev": null, "percent_with_a_gap": 90.0}, "partly_crystallised": false, "strongest_bragg_peak_of_the_cations": 0.246, "mean_atom_of_the_channel_faces": {"bonds_to_insulator_anions": 2.062, "bonds_to_insulator_cations": 0.0, "bonds_along_the_face": 0.0, "share_with_under_four_bonds": 0.0}, "largest_force_left_ev_angstrom": 0.114, "quench_ps": 13.8, "structure_from_learned_potential": {"lattice_angstrom": [[10.88, 0.0, 0.0], [0.0, 10.88, 0.0], [0.0, 0.0, 31.079]], "sites_fractional": [["Si", 0.9747, 0.9953, 0.4368], ["Si", 0.2914, 0.2784, 0.4384], ["Si", 0.0363, 0.5184, 0.4363], ["Si", 0.2334, 0.7367, 0.4402], ["Si", 0.5299, 0.0161, 0.4417], ["Si", 0.7093, 0.2542, 0.4529], ["Si", 0.4767, 0.5021, 0.4322], ["Si", 0.7814, 0.7726, 0.4434], ["Si", 0.1362, 0.3723, 0.394], ["Si", 0.3872, 0.1256, 0.3964], ["Si", 0.1246, 0.8831, 0.397], ["Si", 0.3659, 0.6352, 0.39], ["Si", 0.6225, 0.3808, 0.3969], ["Si", 0.8614, 0.1427, 0.3997], ["Si", 0.6347, 0.8752, 0.3969], ["Si", 0.8807, 0.6254, 0.3978], ["Si", 0.9984, 0.2507, 0.3528], ["Si", 0.2538, 0.0032, 0.3524], ["Si", 0.0022, 0.7529, 0.3518], ["Si", 0.2492, 0.5008, 0.3482], ["Si", 0.5055, 0.2518, 0.3508], ["Si", 0.7523, 0.0065, 0.3519], ["Si", 0.5043, 0.7558, 0.351], ["Si", 0.7529, 0.5019, 0.3529], ["Si", 0.125, 0.125, 0.3063], ["Si", 0.375, 0.375, 0.3063], ["Si", 0.125, 0.625, 0.3063], ["Si", 0.375, 0.875, 0.3063], ["Si", 0.625, 0.125, 0.3063], ["Si", 0.875, 0.375, 0.3063], ["Si", 0.625, 0.625, 0.3063], ["Si", 0.875, 0.875, 0.3063], ["Si", 0.0, 0.0, 0.2625], ["Si", 0.25, 0.25, 0.2625], ["Si", 0.0, 0.5, 0.2625], ["Si", 0.25, 0.75, 0.2625], ["Si", 0.5, 0.0, 0.2625], ["Si", 0.75, 0.25, 0.2625], ["Si", 0.5, 0.5, 0.2625], ["Si", 0.75, 0.75, 0.2625], ["Si", 0.125, 0.375, 0.2188], ["Si", 0.375, 0.125, 0.2188], ["Si", 0.125, 0.875, 0.2188], ["Si", 0.375, 0.625, 0.2188], ["Si", 0.625, 0.375, 0.2188], ["Si", 0.875, 0.125, 0.2188], ["Si", 0.625, 0.875, 0.2188], ["Si", 0.875, 0.625, 0.2188], ["Si", 0.0, 0.25, 0.175], ["Si", 0.25, 0.0, 0.175], ["Si", 0.0, 0.75, 0.175], ["Si", 0.25, 0.5, 0.175], ["Si", 0.5, 0.25, 0.175], ["Si", 0.75, 0.0, 0.175], ["Si", 0.5, 0.75, 0.175], ["Si", 0.75, 0.5, 0.175], ["Si", 0.125, 0.125, 0.1313], ["Si", 0.375, 0.375, 0.1313], ["Si", 0.125, 0.625, 0.1313], ["Si", 0.375, 0.875, 0.1313], ["Si", 0.625, 0.125, 0.1313], ["Si", 0.875, 0.375, 0.1313], ["Si", 0.625, 0.625, 0.1313], ["Si", 0.875, 0.875, 0.1313], ["Si", 0.0004, 0.9995, 0.0863], ["Si", 0.2508, 0.2505, 0.0863], ["Si", 0.9938, 0.5056, 0.0877], ["Si", 0.2541, 0.7448, 0.0879], ["Si", 0.4998, 0.9995, 0.0866], ["Si", 0.7595, 0.2438, 0.0888], ["Si", 0.4954, 0.5032, 0.0872], ["Si", 0.7481, 0.7515, 0.0845], ["Si", 0.127, 0.3872, 0.0463], ["Si", 0.3737, 0.122, 0.0418], ["Si", 0.125, 0.8681, 0.0452], ["Si", 0.386, 0.6378, 0.0415], ["Si", 0.6271, 0.3683, 0.0503], ["Si", 0.8885, 0.1313, 0.0401], ["Si", 0.6242, 0.8788, 0.0397], ["Si", 0.8716, 0.6263, 0.0393], ["Si", 0.9976, 0.2868, 0.9976], ["Si", 0.262, 0.9741, 0.0012], ["Si", 0.0236, 0.7322, 0.9976], ["Si", 0.235, 0.5281, 0.0033], ["Si", 0.527, 0.232, 0.0044], ["Si", 0.7388, 0.0271, 0.9997], ["Si", 0.4947, 0.8047, 0.9822], ["Si", 0.7573, 0.4702, 0.0034], ["O", 0.1287, 0.6315, 0.4499], ["O", 0.7695, 0.7914, 0.8026], ["O", 0.5462, 0.5442, 0.5536], ["Zr", 0.1874, 0.7822, 0.5491], ["O", 0.9783, 0.2906, 0.7575], ["O", 0.8883, 0.4529, 0.5628], ["O", 0.1888, 0.8479, 0.6114], ["O", 0.2506, 0.9135, 0.6865], ["Zr", 0.5534, 0.4168, 0.9146], ["O", 0.6803, 0.8115, 0.6861], ["O", 0.3914, 0.0841, 0.8982], ["O", 0.8432, 0.5277, 0.7002], ["Er", 0.5938, 0.0707, 0.9069], ["O", 0.8633, 0.0062, 0.6819], ["Zr", 0.931, 0.4729, 0.7525], ["O", 0.0225, 0.0646, 0.4793], ["O", 0.02, 0.0688, 0.6132], ["O", 0.9936, 0.6163, 0.7909], ["O", 0.679, 0.003, 0.7504], ["O", 0.8711, 0.3724, 0.9889], ["O", 0.1388, 0.1357, 0.7872], ["O", 0.5486, 0.8825, 0.9377], ["O", 0.2875, 0.774, 0.4881], ["O", 0.6268, 0.0721, 0.6109], ["O", 0.3831, 0.1589, 0.7675], ["Zr", 0.5719, 0.7271, 0.8993], ["O", 0.6969, 0.4784, 0.955], ["Zr", 0.6959, 0.3227, 0.8255], ["O", 0.3441, 0.3604, 0.7213], ["O", 0.7143, 0.5468, 0.6168], ["O", 0.2606, 0.5621, 0.6321], ["Zr", 0.0082, 0.1404, 0.8328], ["O", 0.7943, 0.4597, 0.796], ["O", 0.5073, 0.3591, 0.8083], ["O", 0.6304, 0.848, 0.5572], ["O", 0.5598, 0.1099, 0.834], ["O", 0.816, 0.2631, 0.6759], ["Zr", 0.3193, 0.762, 0.6485], ["Zr", 0.3841, 0.4929, 0.6767], ["O", 0.2616, 0.3976, 0.5511], ["Er", 0.8342, 0.6134, 0.8435], ["O", 0.0066, 0.4484, 0.4812], ["O", 0.3832, 0.3943, 0.4507], ["Er", 0.6111, 0.0509, 0.5394], ["O", 0.8741, 0.2605, 0.8511], ["O", 0.3005, 0.6579, 0.7065], ["O", 0.824, 0.0244, 0.5509], ["Zr", 0.704, 0.4367, 0.5604], ["O", 0.6271, 0.1273, 0.9834], ["Er", 0.8534, 0.3721, 0.9134], ["O", 0.1939, 0.0241, 0.9579], ["O", 0.9107, 0.0306, 0.793], ["Zr", 0.163, 0.6584, 0.7491], ["O", 0.1314, 0.6124, 0.5518], ["Er", 0.1002, 0.6607, 0.9016], ["O", 0.6876, 0.2534, 0.7634], ["O", 0.0788, 0.2463, 0.55], ["Zr", 0.3586, 0.476, 0.833], ["Zr", 0.1777, 0.2876, 0.7486], ["O", 0.7009, 0.4716, 0.8705], ["O", 0.9862, 0.7863, 0.9498], ["Zr", 0.2138, 0.3441, 0.9114], ["O", 0.1811, 0.8306, 0.7829], ["Zr", 0.183, 0.0416, 0.6437], ["O", 0.1307, 0.6279, 0.9803], ["Zr", 0.4985, 0.2018, 0.6234], ["O", 0.4674, 0.1859, 0.5565], ["Er", 0.2584, 0.0036, 0.7497], ["O", 0.3051, 0.632, 0.8014], ["O", 0.2638, 0.213, 0.4837], ["Zr", 0.3825, 0.1776, 0.8346], ["Zr", 0.5113, 0.2685, 0.7395], ["O", 0.8786, 0.8862, 0.4542], ["Er", 0.8218, 0.1207, 0.626], ["O", 0.2691, 0.441, 0.9622], ["O", 0.5202, 0.8249, 0.8444], ["O", 0.6536, 0.2671, 0.8956], ["O", 0.02, 0.7599, 0.7232], ["O", 0.0219, 0.0047, 0.8784], ["Zr", 0.369, 0.5236, 0.5799], ["O", 0.5096, 0.6705, 0.958], ["O", 0.3123, 0.1502, 0.619], ["Zr", 0.0285, 0.0631, 0.5432], ["O", 0.1797, 0.1869, 0.8733], ["O", 0.5007, 0.9451, 0.4872], ["Zr", 0.654, 0.9332, 0.8097], ["O", 0.3682, 0.7193, 0.5703], ["O", 0.7509, 0.7342, 0.8976], ["O", 0.1734, 0.1453, 0.701], ["O", 0.451, 0.892, 0.7577], ["O", 0.6761, 0.3079, 0.6054], ["Zr", 0.0583, 0.4379, 0.5412], ["Er", 0.8392, 0.1393, 0.7347], ["Zr", 0.7277, 0.4254, 0.6647], ["O", 0.3571, 0.8664, 0.9848], ["O", 0.2491, 0.8122, 0.8803], ["O", 0.4767, 0.6282, 0.6466], ["O", 0.5178, 0.1358, 0.6899], ["Er", 0.8762, 0.8113, 0.6761], ["O", 0.8294, 0.786, 0.6071], ["Er", 0.9665, 0.8337, 0.7914], ["O", 0.9731, 0.7702, 0.8611], ["Zr", 0.5532, 0.9385, 0.7057], ["O", 0.6237, 0.1267, 0.4629], ["O", 0.1228, 0.4756, 0.7371], ["Zr", 0.2241, 0.0047, 0.895], ["Zr", 0.8284, 0.8359, 0.5465], ["O", 0.5281, 0.5952, 0.4675], ["O", 0.3891, 0.3335, 0.8829], ["O", 0.2611, 0.3401, 0.8067], ["O", 0.4782, 0.5669, 0.878], ["Zr", 0.3389, 0.8147, 0.8227], ["O", 0.0467, 0.2899, 0.9466], ["O", 0.7415, 0.9742, 0.8674], ["Zr", 0.8749, 0.8865, 0.9028], ["O", 0.4692, 0.8708, 0.6499], ["O", 0.5666, 0.4115, 0.6968], ["Er", 0.6201, 0.7422, 0.6207], ["O", 0.4295, 0.3854, 0.6231], ["O", 0.9534, 0.5267, 0.8939], ["Er", 0.5052, 0.742, 0.5115], ["O", 0.2075, 0.0282, 0.5497], ["O", 0.3052, 0.9984, 0.8277], ["O", 0.7447, 0.7379, 0.4936], ["O", 0.7186, 0.3161, 0.5008], ["O", 0.7939, 0.9848, 0.9531], ["O", 0.0142, 0.8601, 0.5394], ["O", 0.2074, 0.4951, 0.8768], ["Zr", 0.2795, 0.2044, 0.547], ["O", 0.4885, 0.3124, 0.9631]]}, "structure_after_r2scan": {"lattice_angstrom": [[10.88, 0.0, 0.0], [0.0, 10.88, 0.0], [0.0, 0.0, 31.079]], "sites_fractional": [["Si", 0.973, 0.9911, 0.4357], ["Si", 0.293, 0.2752, 0.4372], ["Si", 0.0367, 0.5163, 0.4357], ["Si", 0.2315, 0.7343, 0.4389], ["Si", 0.5327, 0.0118, 0.4412], ["Si", 0.7106, 0.2488, 0.4514], ["Si", 0.4749, 0.4995, 0.4322], ["Si", 0.7804, 0.7694, 0.4419], ["Si", 0.1365, 0.3702, 0.394], ["Si", 0.3888, 0.1226, 0.3963], ["Si", 0.1243, 0.8818, 0.3967], ["Si", 0.3653, 0.6329, 0.39], ["Si", 0.6217, 0.3784, 0.3973], ["Si", 0.8615, 0.1408, 0.3994], ["Si", 0.6343, 0.8719, 0.3961], ["Si", 0.8801, 0.6218, 0.3976], ["Si", 0.9983, 0.2501, 0.3523], ["Si", 0.2535, 0.0022, 0.3521], ["Si", 0.0019, 0.7511, 0.3516], ["Si", 0.2485, 0.4997, 0.348], ["Si", 0.5051, 0.2507, 0.3505], ["Si", 0.7517, 0.0055, 0.3515], ["Si", 0.5025, 0.7537, 0.3505], ["Si", 0.7516, 0.4996, 0.3524], ["Si", 0.125, 0.125, 0.3063], ["Si", 0.375, 0.375, 0.3063], ["Si", 0.125, 0.625, 0.3063], ["Si", 0.375, 0.875, 0.3063], ["Si", 0.625, 0.125, 0.3063], ["Si", 0.875, 0.375, 0.3063], ["Si", 0.625, 0.625, 0.3063], ["Si", 0.875, 0.875, 0.3063], ["Si", 0.0, 0.0, 0.2625], ["Si", 0.25, 0.25, 0.2625], ["Si", 0.0, 0.5, 0.2625], ["Si", 0.25, 0.75, 0.2625], ["Si", 0.5, 0.0, 0.2625], ["Si", 0.75, 0.25, 0.2625], ["Si", 0.5, 0.5, 0.2625], ["Si", 0.75, 0.75, 0.2625], ["Si", 0.125, 0.375, 0.2188], ["Si", 0.375, 0.125, 0.2188], ["Si", 0.125, 0.875, 0.2188], ["Si", 0.375, 0.625, 0.2188], ["Si", 0.625, 0.375, 0.2188], ["Si", 0.875, 0.125, 0.2188], ["Si", 0.625, 0.875, 0.2188], ["Si", 0.875, 0.625, 0.2188], ["Si", 0.0, 0.25, 0.175], ["Si", 0.25, 0.0, 0.175], ["Si", 0.0, 0.75, 0.175], ["Si", 0.25, 0.5, 0.175], ["Si", 0.5, 0.25, 0.175], ["Si", 0.75, 0.0, 0.175], ["Si", 0.5, 0.75, 0.175], ["Si", 0.75, 0.5, 0.175], ["Si", 0.125, 0.125, 0.1313], ["Si", 0.375, 0.375, 0.1313], ["Si", 0.125, 0.625, 0.1313], ["Si", 0.375, 0.875, 0.1313], ["Si", 0.625, 0.125, 0.1313], ["Si", 0.875, 0.375, 0.1313], ["Si", 0.625, 0.625, 0.1313], ["Si", 0.875, 0.875, 0.1313], ["Si", 0.9989, 0.9998, 0.0858], ["Si", 0.2501, 0.2502, 0.0862], ["Si", 0.9932, 0.5046, 0.0872], ["Si", 0.2527, 0.7447, 0.0874], ["Si", 0.5002, 0.9981, 0.086], ["Si", 0.7584, 0.2446, 0.0881], ["Si", 0.4939, 0.5038, 0.0866], ["Si", 0.7468, 0.7515, 0.0841], ["Si", 0.1255, 0.3856, 0.0452], ["Si", 0.3715, 0.1201, 0.0414], ["Si", 0.1216, 0.8667, 0.0444], ["Si", 0.3849, 0.6394, 0.0396], ["Si", 0.6235, 0.3667, 0.049], ["Si", 0.8853, 0.1297, 0.0385], ["Si", 0.6223, 0.8764, 0.0381], ["Si", 0.8688, 0.6242, 0.0382], ["Si", 0.9944, 0.2857, 0.997], ["Si", 0.2593, 0.9718, 0.0007], ["Si", 0.0209, 0.7298, 0.996], ["Si", 0.2321, 0.5266, 0.0022], ["Si", 0.5248, 0.2273, 0.0033], ["Si", 0.7353, 0.0236, 0.9979], ["Si", 0.487, 0.7942, 0.9835], ["Si", 0.7547, 0.466, 0.002], ["O", 0.1271, 0.63, 0.4504], ["O", 0.7595, 0.7846, 0.8019], ["O", 0.5411, 0.5303, 0.5527], ["Zr", 0.1911, 0.7745, 0.5476], ["O", 0.9742, 0.2754, 0.7597], ["O", 0.889, 0.4425, 0.5625], ["O", 0.1938, 0.8395, 0.6102], ["O", 0.2482, 0.9036, 0.6866], ["Zr", 0.5488, 0.41, 0.9138], ["O", 0.682, 0.806, 0.6834], ["O", 0.3818, 0.0752, 0.8974], ["O", 0.84, 0.5114, 0.7002], ["Er", 0.583, 0.0627, 0.9053], ["O", 0.8569, 0.0007, 0.6804], ["Zr", 0.9244, 0.4585, 0.7531], ["O", 0.0204, 0.0587, 0.4788], ["O", 0.0186, 0.0575, 0.6128], ["O", 0.9826, 0.6083, 0.7895], ["O", 0.68, 0.995, 0.7492], ["O", 0.8686, 0.3706, 0.9862], ["O", 0.1434, 0.1272, 0.7867], ["O", 0.5448, 0.8754, 0.9372], ["O", 0.2886, 0.772, 0.4866], ["O", 0.6294, 0.0657, 0.6097], ["O", 0.3778, 0.152, 0.7654], ["Zr", 0.5649, 0.7237, 0.8988], ["O", 0.6934, 0.4719, 0.9533], ["Zr", 0.689, 0.3135, 0.8252], ["O", 0.3414, 0.3561, 0.7201], ["O", 0.7112, 0.5408, 0.6152], ["O", 0.2678, 0.5616, 0.629], ["Zr", 0.0034, 0.136, 0.8296], ["O", 0.7863, 0.4518, 0.7957], ["O", 0.5029, 0.3556, 0.8052], ["O", 0.6286, 0.84, 0.5571], ["O", 0.5476, 0.1004, 0.8329], ["O", 0.8134, 0.2524, 0.6743], ["Zr", 0.3207, 0.7547, 0.6495], ["Zr", 0.3857, 0.4847, 0.6741], ["O", 0.2588, 0.3798, 0.5497], ["Er", 0.825, 0.6068, 0.8422], ["O", 0.0067, 0.4452, 0.4807], ["O", 0.3815, 0.3918, 0.4514], ["Er", 0.6135, 0.0403, 0.5388], ["O", 0.8679, 0.2527, 0.8506], ["O", 0.2857, 0.6458, 0.705], ["O", 0.8229, 0.0145, 0.5499], ["Zr", 0.7016, 0.4282, 0.5579], ["O", 0.6227, 0.1226, 0.9812], ["Er", 0.8467, 0.3668, 0.9116], ["O", 0.1869, 0.024, 0.9581], ["O", 0.9139, 0.0227, 0.7893], ["Zr", 0.1515, 0.6498, 0.7483], ["O", 0.1494, 0.5972, 0.5501], ["Er", 0.0869, 0.6528, 0.9005], ["O", 0.6838, 0.242, 0.7629], ["O", 0.0756, 0.2329, 0.549], ["Zr", 0.3533, 0.4693, 0.8323], ["Zr", 0.1778, 0.2782, 0.7477], ["O", 0.6971, 0.4627, 0.8698], ["O", 0.9809, 0.7804, 0.9476], ["Zr", 0.2108, 0.3391, 0.9116], ["O", 0.1726, 0.8237, 0.7813], ["Zr", 0.1823, 0.0324, 0.6436], ["O", 0.1272, 0.6253, 0.9783], ["Zr", 0.4973, 0.1942, 0.6212], ["O", 0.4676, 0.171, 0.555], ["Er", 0.258, 0.9937, 0.7495], ["O", 0.2923, 0.6229, 0.8008], ["O", 0.2648, 0.2044, 0.482], ["Zr", 0.3684, 0.1682, 0.8333], ["Zr", 0.5077, 0.2635, 0.7388], ["O", 0.8778, 0.8822, 0.4533], ["Er", 0.8219, 0.1121, 0.6255], ["O", 0.268, 0.4404, 0.9607], ["O", 0.5042, 0.8132, 0.8425], ["O", 0.6455, 0.2581, 0.8939], ["O", 0.0084, 0.755, 0.7229], ["O", 0.0125, 0.9989, 0.8759], ["Zr", 0.3599, 0.5157, 0.5748], ["O", 0.5017, 0.6638, 0.9561], ["O", 0.3116, 0.1384, 0.6175], ["Zr", 0.0265, 0.0511, 0.5422], ["O", 0.174, 0.1803, 0.872], ["O", 0.5047, 0.9391, 0.4869], ["Zr", 0.6359, 0.9235, 0.8072], ["O", 0.3739, 0.7134, 0.5672], ["O", 0.7449, 0.7262, 0.896], ["O", 0.1731, 0.1351, 0.7003], ["O", 0.4545, 0.8933, 0.7547], ["O", 0.6735, 0.301, 0.6031], ["Zr", 0.0581, 0.425, 0.5402], ["Er", 0.833, 0.1309, 0.7339], ["Zr", 0.7262, 0.4169, 0.6623], ["O", 0.3532, 0.8668, 0.9821], ["O", 0.2324, 0.8041, 0.8812], ["O", 0.4814, 0.628, 0.6527], ["O", 0.5177, 0.1304, 0.6881], ["Er", 0.8737, 0.809, 0.6741], ["O", 0.8266, 0.7792, 0.6068], ["Er", 0.9554, 0.8247, 0.7901], ["O", 0.9646, 0.7615, 0.8588], ["Zr", 0.5554, 0.9368, 0.7027], ["O", 0.6274, 0.1201, 0.4631], ["O", 0.1141, 0.4644, 0.7373], ["Zr", 0.212, 0.0, 0.8956], ["Zr", 0.8262, 0.8261, 0.5455], ["O", 0.525, 0.5926, 0.468], ["O", 0.3832, 0.3255, 0.8809], ["O", 0.2573, 0.3317, 0.8058], ["O", 0.4724, 0.5587, 0.8767], ["Zr", 0.3207, 0.8029, 0.825], ["O", 0.0435, 0.2858, 0.9459], ["O", 0.7256, 0.9635, 0.8656], ["Zr", 0.8643, 0.8808, 0.9004], ["O", 0.4695, 0.8666, 0.648], ["O", 0.5649, 0.3996, 0.6942], ["Er", 0.6191, 0.7346, 0.6207], ["O", 0.4241, 0.3783, 0.6204], ["O", 0.9436, 0.5206, 0.8914], ["Er", 0.504, 0.7399, 0.5106], ["O", 0.206, 0.0139, 0.5466], ["O", 0.2977, 0.9871, 0.8269], ["O", 0.7424, 0.7335, 0.4921], ["O", 0.7195, 0.3127, 0.4993], ["O", 0.7886, 0.9805, 0.9508], ["O", 0.0133, 0.8459, 0.5394], ["O", 0.1994, 0.4886, 0.8762], ["Zr", 0.2794, 0.1893, 0.5446], ["O", 0.4817, 0.3055, 0.9617]]}, "definitions": "The barrier for holes is the channel's valence edge less the insulator's, and that for electrons is the insulator's conduction edge less the channel's. By our own rule, the glass's valence edge passes over one filled level for every 20 anions, which in oxides usually puts it 0.2 to 0.7 eV under the highest, and with nitrogen can put it further. Its conduction edge passes over up to as many empty levels that are spread over fewer than ten atoms.", "run_times": ["r²SCAN and HSE06 on the channel's crystal in our DFT code (8 atoms): 26 s on 16 vCPUs (Intel Xeon).", "melt, quench and vibrations of the glass with PET-MAD, 6 runs (97 atoms): 1,962 to 2,021 s each on 4 vCPUs (AMD EPYC).", "r²SCAN relaxation of the glass in our DFT code, 6 runs (97 atoms): 93 to 653 s each on 16 vCPUs (AMD EPYC, Intel Xeon).", "levels of the glass in our DFT code, once with HSE06 and twice with dielectric-dependent PBE0, 6 runs (97 atoms): 244 to 417 s each on 16 vCPUs (AMD EPYC, Intel Xeon).", "melt and quench of the insulator on the channel with PET-MAD, 10 runs (218 atoms): 455 to 1,350 s each on 16 vCPUs (AMD EPYC, Intel Xeon).", "r²SCAN relaxation of the stack in our DFT code, 10 runs (218 atoms): 136 to 282 s each on 16 vCPUs (AMD EPYC, Intel Xeon)."]}